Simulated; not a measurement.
{"series": "Loss of X from Ge(NH2)X3 as a radical, in the gas", "what_changes": "the ligand X", "about": "These values are gathered from the members' own records, and the series may have further members that aren't given here. A pair of members is compared in the methods that have both. The methods disagree on it if two put it in opposite orders, each by more than any stated margin, and it's otherwise too close to tell if one is within that margin. Signs are counted likewise. A percentage is null where the mean size is within the margin. Agreement between methods doesn't show that they're right.", "quantities": [{"quantity": "the reaction's enthalpy at 298 K, in kJ/mol", "methods_and_checks": ["Single points, in Gaussian bases, on PBE0-D3(BJ) structures, with shared vibrational and spin–orbit terms. CCSD(T) is in a triple-zeta basis, with MP2's correction to quadruple zeta. A member may never have been made. The check that follows covers only the members that are marked as within it. On 36 measured main-group bond enthalpies (nearly all to H, halogens or alkyls, and none of them to Ga or In), ωB97M-V is off by a mean of 10 kJ/mol (3.1%), and passes the marks that were set beforehand."], "members": [{"member": "GeH3(NH2) (X = H)", "note": "It's within the check.", "ωB97M-V": 335.3, "PBE0-D3(BJ)": 324.2, "r²SCAN-D4": 323.6, "ωB97M(2)": 341.8, "CCSD(T)": 344.1}, {"member": "GeMe3(NH2) (X = Me)", "note": "It's within the check.", "ωB97M-V": 325.7, "PBE0-D3(BJ)": 316.2, "r²SCAN-D4": 297.1, "ωB97M(2)": 333.2, "CCSD(T)": 329.8}, {"member": "GeCl3(NH2) (X = Cl)", "note": "It's within the check.", "ωB97M-V": 375.0, "PBE0-D3(BJ)": 369.5, "r²SCAN-D4": 364.6, "ωB97M(2)": 381.5, "CCSD(T)": 378.3}, {"member": "Ge(NH2)(NMe2)3 (X = NMe2, dimethylamido)", "ωB97M-V": 305.8, "PBE0-D3(BJ)": 285.8, "r²SCAN-D4": 262.2, "ωB97M(2)": 316.0, "CCSD(T)": 318.2}], "agreement": {"margin": 4.0, "all methods": {"on_each_member's_sign": {"agree": 4, "disagree": 0}, "on_each_pair's_order": {"agree": 6, "disagree": 0}}, "PBE0-D3(BJ) against ωB97M-V": {"on_each_member's_sign": {"agree": 4, "disagree": 0}, "on_each_pair's_order": {"agree": 6, "disagree": 0}, "mean_difference": -11.5, "mean_absolute_difference_as_percent_of_the_mean_size": 3.4, "mean_absolute_difference_in_changes_between_members_as_percent_of_their_mean_size": 20.8}, "r²SCAN-D4 against ωB97M-V": {"on_each_member's_sign": {"agree": 4, "disagree": 0}, "on_each_pair's_order": {"agree": 6, "disagree": 0}, "mean_difference": -23.6, "mean_absolute_difference_as_percent_of_the_mean_size": 7.0, "mean_absolute_difference_in_changes_between_members_as_percent_of_their_mean_size": 53.6}, "ωB97M(2) against ωB97M-V": {"on_each_member's_sign": {"agree": 4, "disagree": 0}, "on_each_pair's_order": {"agree": 6, "disagree": 0}, "mean_difference": 7.67, "mean_absolute_difference_as_percent_of_the_mean_size": 2.3, "mean_absolute_difference_in_changes_between_members_as_percent_of_their_mean_size": 5.6}, "CCSD(T) against ωB97M-V": {"on_each_member's_sign": {"agree": 4, "disagree": 0}, "on_each_pair's_order": {"agree": 6, "disagree": 0}, "mean_difference": 7.15, "mean_absolute_difference_as_percent_of_the_mean_size": 2.1, "mean_absolute_difference_in_changes_between_members_as_percent_of_their_mean_size": 14.7}}}, {"quantity": "the length of the bond that breaks, in Å", "methods_and_checks": ["Relaxed in PBE0-D3(BJ), in the DFT code. On 33 measured gas-phase bond lengths, PBE0-D3(BJ) is off by a mean of 0.009 Å (0.5%), and passes the marks that were set beforehand."], "members": [{"member": "GeH3(NH2) (X = H)", "PBE0-D3(BJ)": 1.538}, {"member": "GeMe3(NH2) (X = Me)", "PBE0-D3(BJ)": 1.955}, {"member": "GeCl3(NH2) (X = Cl)", "PBE0-D3(BJ)": 2.138}, {"member": "Ge(NH2)(NMe2)3 (X = NMe2, dimethylamido)", "PBE0-D3(BJ)": 1.829}]}]}